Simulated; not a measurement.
{"formula": "BaS", "space_group": "Fm-3m", "property": "the electronic and static permittivities, Born charges and optical vibrations at Γ", "method": {"name": "the dielectric response, starting from the crystal as relaxed in RPBE", "program": "our DFT code", "run_in": "RPBE", "as_run": ["Our DFT code calculated the response to a field and the vibrations at Γ by perturbation theory in RPBE, for the relaxed crystal."], "by_quantity": ["birefringence: RPBE, of the electrons alone, at long wavelengths; in size", "refractive index: RPBE, of the electrons alone, at long wavelengths"], "in_general": "Perturbation theory gives the electronic permittivity and, except in most magnets, the Born charges. Where it can't take the ground state's functional, another stands in. Harmonic vibrations give the ions' part. Against measurements, r²SCAN's electronic permittivity was typically 5% off (HSE06's 2%), at worst 31% high or 66% low, and the top frequency 3%. Across 120 crystals, r²SCAN's static permittivity was typically 4% off below 20, and 21% above. Our DFT code gives the electrons' response and force constants. A repeat uses VASP. Our own scripts take slopes where runs give only forces or Berry phases, impose symmetry and sum rules, find the modes, and apply Gonze and Lee's formulas."}, "notes": ["Our DFT code calculated the response to a field and the vibrations at Γ by perturbation theory in RPBE, for the relaxed crystal."], "values": {"electronic_permittivity": 4.55, "static_permittivity": 16.7, "refractive_index": 2.134, "birefringence": 0, "lowest_optical_vibration_at_Γ_in_cm⁻¹": 123, "highest_vibration_at_Γ_without_the_longitudinal_shift_in_cm⁻¹": 123, "highest_vibration_at_Γ_with_the_longitudinal_shift_in_cm⁻¹": 237}, "structure": {"cell": {"a": 6.513}, "sites": [["Ba", "4a", 0, 0, 0], ["S", "4b", 0.5, 0.5, 0.5]], "relaxed_in": "RPBE", "starting_structure": "a measured one from the Crystallography Open Database"}, "notes_on_the_results": {"notes": ["Electronic permittivity ε∞, with the ions held: 4.55. Well below the gap and above the vibrations, the mean gives a refractive index of 2.134.", "Born charges in e, as means over directions: Ba +2.60, S −2.60.", "Static permittivity, with the ions free and the cell held: 16.7. The ions' part comes from the vibration at 123 cm⁻¹, whose kinetic energy is 81% S and 19% Ba.", "Optical vibrations at Γ, without the longitudinal shift, in cm⁻¹: 123* (×3). Those marked * are infrared-active. With the field that a long polar wave brings, the highest frequency in any direction is 237 cm⁻¹."]}, "run_times": {"this_calculation": ["Our DFT code, RPBE DFPT Γ-point phonons, permittivity and Born charges with their ground state (2 atoms, 6×6×6 k-mesh, 6×6×6 k-mesh for the field's response in a reduced basis): 9 s on 4 vCPUs (Intel Xeon)."]}}